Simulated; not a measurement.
{"step": "N2H4* → 2 NH2*", "covered_by": "acac*, 3 in the cell, or 1.9 a nm²", "abbreviations": {"acac": "acetylacetonate, C5H7O2"}, "face": "Ru(0001)", "about": "Part of a network of reactions for the thermal atomic layer deposition of Ru on itself. The slab was cut from the crystal at rev-vdW-DF2's lattice (a = 2.711, c = 4.276 Å), and is 6.4 Å thick, with its lowest 50% of atoms held. In rev-vdW-DF2's tests of this slab with Cl, CO and an adatom, a finer k-mesh than the energies' moved an energy of adsorption by up to 0.01 eV (0.5%), a wider cell (where the site was the same) by 0.01 eV (0.6%), and more held layers by 0.07 eV (3.3%), where the percentages are of those energies' mean size.", "method": "Plane-wave PAW DFT in our DFT code. rev-vdW-DF2 made the structures and vibrations, from starts that learned potentials proposed, and r²SCAN+rVV10, optB88-vdW and RPBE are single points on those structures. optB88-vdW is close kin to rev-vdW-DF2, so their agreement shows little. RPBE has no dispersion, so it binds large fragments too weakly, to the slab and to each other. A star marks what is adsorbed. Energies are electronic, with no zero-point energy unless they say so. PET-MAD ran with D3 dispersion. The slab is Ru100, with its lowest 50 atoms held, in a cell of 1.59 nm² by 25 Å, with a dipole correction. Its k-mesh is 2×2 shifted for structures and 3×3 shifted for energies, which are extrapolated from a Gaussian smearing of 0.2 eV. Each energy had a search for lower electronic states. rev-vdW-DF2's also tested for a magnet, and the other methods have spin only where it found one. In a bond or a structure the slab's atoms are marked (s) and the layer's (l), and z is from the slab's highest atom under the layer alone. Atoms count as bonded within 1.22 times the sum of their covalent radii plus 0.1 Å, and hollows of different stacking aren't told apart. Wavenumbers are with the slab held still, so by the reduced mass the stretch of a bond to one of its atoms is too low, by up to about half where that atom is much the lighter. The layer is held still too, so the stretch of a heavy atom's bond to one of its light atoms can be several times too low. The layer's copies are spectators, and whatever the equation names is added to them. Every structure has that same count, which stay whole on the slab but are arranged anew, and its energy is taken against the layer alone, as its own search arranged it, which needn't be the lowest way. What is added can squeeze the spectators into the rest of a small cell, which can cost more than on a wide face at this coverage. Only a metal atom that is added, bare or in a complex, may bond to spectators, and not if one of its ligands is their like. Any other bond to one counts as another species, and so as another step. Whether such a layer would form, or last at a process's temperature, isn't tested here. Each reactant and product is at its lowest found, in a cell of its own with the whole layer.", "the_layer_alone_in_rev-vdW-DF2": {"copies_by_their_bonds": {"C to 1 Ru (×2); C to 2 Ru; O to 2 Ru (×2)": 3}}, "search": "The learned potential PET-MAD began 18 scans and 40 guesses with the bonds half made, tried tops in 80 further arrangements of the spectators, and refined the lowest. DFT tried 3 of its lowest paths, and a lower one may exist. Moves between sites, of the spectators too, are taken to be faster than the step.", "known_errors": ["Against 15 barriers of small molecules on Ru, Rh, Ir and NiAl, derived from measurements (three are those of functionals that match molecular beams, one of them RPBE), the mean absolute error was 0.41 eV (46% of the mean size) in rev-vdW-DF2, 0.50 (55%) in r²SCAN+rVV10, 0.35 (39%) in optB88-vdW and 0.16 (18%) in RPBE. On average rev-vdW-DF2 put the 7 from the gas 0.56 eV (77%) too low, the 5 splittings on the surface 0.29 eV (31%) too low and the 3 recombinations 0.28 eV (22%) too high. In rev-vdW-DF2, 29 differences between them of over 0.2 eV (0.87 on average) were 58% off, and 86% had the right sign. So rev-vdW-DF2 missed our pass mark (0.2 eV and 25%, with differences under 50% off and 85% right in sign). RPBE met it. Trends between faces are barely tested. No measured case had a halogen, a precursor or a large ligand, or was on Mo or a silicide.", "That check is of clean faces. Among spectators only two values were checked, water's binding among O on Ru and CO's barrier to burning among O on Rh (with 0.44 of a layer, against the measured 0.5), and the mean absolute error was 0.18 eV (20% of the mean size) in rev-vdW-DF2, 0.33 (37%) in r²SCAN+rVV10, 0.18 (21%) in optB88-vdW and 0.27 (30%) in RPBE. These are too few for a pass.", "A lower arrangement may exist. A fragment that is no step's reactant has seldom had such a start.", "Of 161 random states and tops on covered faces, a search twice as long from another seed found one lower by over 0.1 eV for 29 (18%), by 1.12 eV at most, and only a higher one for 25. It found one for 1 of the 2 that had none.", "In 14 random cases with no spin in the narrower cells, VASP's r²SCAN+rVV10 gave the saddles' heights over their two ends within 0.008 eV of this program's on average (1.0% of their mean size), and 0.04 eV at worst."], "outcome": "The top is a saddle that was converged on DFT's forces, with a negative curvature along its mode. DFT relaxations from its two sides gave the structures before and after it. Those could stop at 0.05 eV/Å, so either may be a shelf and no true minimum.", "top_above_the_reactants_eV": {"covered": {"rev-vdW-DF2": 0.64, "r²SCAN+rVV10": 0.76, "optB88-vdW": 0.59, "RPBE": 0.62, "range": "0.17 eV, 26% of their mean size (0.17 eV without RPBE)"}, "clean": {"rev-vdW-DF2": 0.31, "r²SCAN+rVV10": 0.4, "optB88-vdW": 0.26, "RPBE": 0.29}}, "top_above_the_free_molecule_eV": {"covered": {"rev-vdW-DF2": -1.64, "r²SCAN+rVV10": -1.75, "optB88-vdW": -1.72, "RPBE": -0.53, "range": "1.22 eV, 87% of their mean size (0.11 eV without RPBE)", "signs": "agree"}, "clean": {"rev-vdW-DF2": -1.43, "r²SCAN+rVV10": -1.51, "optB88-vdW": -1.41, "RPBE": -0.49}}, "top_above_the_products_eV": {"covered": {"rev-vdW-DF2": 1.71, "r²SCAN+rVV10": 1.86, "optB88-vdW": 1.66, "RPBE": 1.19, "range": "0.67 eV, 42% of their mean size (0.20 eV without RPBE)"}, "clean": {"rev-vdW-DF2": 1.96, "r²SCAN+rVV10": 2.16, "optB88-vdW": 1.94, "RPBE": 1.89}}, "reaction_energy_eV": {"covered": {"rev-vdW-DF2": -1.07, "r²SCAN+rVV10": -1.11, "optB88-vdW": -1.06, "RPBE": -0.56, "range": "0.55 eV, 58% of their mean size (0.05 eV without RPBE)", "signs": "agree"}, "clean": {"rev-vdW-DF2": -1.65, "r²SCAN+rVV10": -1.76, "optB88-vdW": -1.67, "RPBE": -1.59}}, "rise_of_the_top_from_the_clean_face_eV": {"rev-vdW-DF2": -0.22, "r²SCAN+rVV10": -0.24, "optB88-vdW": -0.31, "RPBE": -0.04, "range": "0.27 eV, 133% of their mean size (0.09 eV without RPBE)", "signs": "agree"}, "rates": {"about": "By transition-state theory, at kT/h over the highest in free energy of the top and the two sides, with no tunnelling, diffusion or count of equivalent paths. Where two fragments meet, a constant is per site, and is to be multiplied by both coverages. The adsorbate's atoms vibrate harmonically on a rigid slab, with imaginary modes and those under 50 cm⁻¹ raised to that, which understates the entropy of what is loosely bound. They leave out the layer's own vibrations and the entropy of its arrangements.", "°C": [200, 300, 400], "forward": {"rev-vdW-DF2_zero_point_change_to_the_top_eV": -0.14, "rev-vdW-DF2_prefactor_over_the_top_at_300_°C_per_s": "1.1e+13", "log10_rate_constant_per_s": {"rev-vdW-DF2": [7.6, 8.6, 9.4], "r²SCAN+rVV10": [6.3, 7.6, 8.5], "optB88-vdW": [8.1, 9.0, 9.7], "RPBE": [7.7, 8.7, 9.5], "range": [1.8, 1.4, 1.2], "range_without_RPBE": [1.8, 1.4, 1.2]}}, "backward": {"rev-vdW-DF2_zero_point_change_to_the_top_eV": -0.02, "rev-vdW-DF2_prefactor_over_the_top_at_300_°C_per_s": "6.2e+12", "log10_rate_constant_per_s": {"rev-vdW-DF2": [-5.2, -2.0, 0.2], "r²SCAN+rVV10": [-6.8, -3.4, -1.0], "optB88-vdW": [-4.6, -1.6, 0.6], "RPBE": [0.4, 2.6, 4.1], "range": [7.2, 6.0, 5.1], "range_without_RPBE": [2.2, 1.8, 1.6]}}, "from_the_gas": {"about": "Of an ideal gas that is trapped at every collision, and then either leaves or takes this step, on 15 sites a nm². It assumes a free way to where the path begins, which may be a ready hole in the layer, so the real chance may be orders of magnitude lower.", "collisions_per_site_and_s_at_10_Pa": [14000.0, 13000.0, 12000.0], "log10_chance_per_collision_if_the_way_in_is_free": {"rev-vdW-DF2": [0.0, 0.0, 0.0], "r²SCAN+rVV10": [0.0, 0.0, 0.0], "optB88-vdW": [0.0, 0.0, 0.0], "RPBE": [0.0, -0.3, -0.7], "range": [0.0, 0.3, 0.7], "range_without_RPBE": [0.0, 0.0, 0.0]}}}, "in_rev-vdW-DF2": {"apart": {"N2H4*": "N to 1 Ru (×2)", "NH2*": "N to 2 Ru"}, "along_the_path": {"before": {"eV_against_the_top_on_the_structures_mesh": -0.64, "parting_N1–N4_Å": 1.47, "bonded": "N to 1 Ru (×2)"}, "top": {"eV_against_the_top_on_the_structures_mesh": 0.0, "parting_N1–N4_Å": 2.08, "bonded": "N to 1 Ru (×2)"}, "after": {"eV_against_the_top_on_the_structures_mesh": -1.58, "parting_N1–N4_Å": 2.99, "bonded": "N to 2 Ru (×2)"}}, "at_the_top": {"bonds_to_the_slab_Å": {"N1–Ru(s)": [1.98], "N4–Ru(s)": [1.99]}, "own_bonds_Å": {"N1–H2": 1.03, "N1–H3": 1.03, "N4–H5": 1.03, "N4–H6": 1.02}, "bader_charge_e": -0.07, "bader_charges_e": {"N1": -0.86, "H2": 0.41, "H3": 0.42, "N4": -0.85, "H5": 0.41, "H6": 0.41}, "work_function_eV": {"the_layer_alone": 4.08, "with_it": 3.68}, "wavenumbers_cm-1": "259i 227 251 267 483 496 609 655 709 780 791 808 1391 1419 3281 3292 3421 3435", "to_the_nearest_spectators_Å": ["H5–O(l) 2.00", "H3–O(l) 2.12", "N4–O(l) 2.84"], "structure_Å": "N1 0.00 0.00 1.87; H2 0.66 -0.57 2.42; H3 -0.82 0.35 2.38; N4 1.02 1.81 1.88; H5 1.86 1.57 2.42; H6 0.33 2.36 2.39; Ru(s) -0.08 -0.25 -0.09; Ru(s) 1.24 2.04 -0.09; O(l) 3.53 0.80 1.64; O(l) -1.81 2.16 1.91; O(l) 1.27 4.64 1.65"}}, "notes": ["Some of the clean face's values are from a cell of another width."], "doubts": ["The barrier to getting through the layer from the gas has no estimate here, and may be what limits this step."], "run_times": ["a search for a fragment's layers with the learned potential PET-MAD (226 atoms): 8,138 s on 16 vCPUs (AMD EPYC).", "anneals by molecular dynamics, and relaxations with a learned potential, and not DFT (142 atoms): 126 s on one shared H100.", "relaxations with a learned potential, and not DFT (142 atoms): 2 s on one shared H100.", "rev-vdW-DF2 relaxation of a slab in our DFT code, 4 runs (142 atoms): 191 to 346 s each on 16 vCPUs (AMD EPYC, Intel Xeon).", "rev-vdW-DF2 single point on a slab in our DFT code, with a search for lower electronic states, 4 runs (142 to 148 atoms): 81 to 2,027 s each on 16 vCPUs (AMD EPYC, Intel Xeon).", "a search for a fragment's poses with the learned potential PET-MAD (106 atoms): 143 s on 16 vCPUs (AMD EPYC).", "a search for a step's saddles with the learned potential PET-MAD, 2 runs (106 to 148 atoms): 2,220 to 2,400 s each on 16 vCPUs (AMD EPYC).", "a search for a fragment's poses among spectators with the learned potential PET-MAD (148 atoms): 864 s on 16 vCPUs (AMD EPYC).", "rev-vdW-DF2 search for a saddle and its ends in our DFT code, with the learned potential PET-MAD choosing the steps (148 atoms): 4,706 s on 16 vCPUs (Intel Xeon).", "r²SCAN+rVV10 single point on a slab in our DFT code, with a search for lower electronic states, 2 runs (142 to 148 atoms): 417 to 486 s each on 16 vCPUs (AMD EPYC, Intel Xeon).", "optB88-vdW single point on a slab in our DFT code, with a search for lower electronic states, 2 runs (142 to 148 atoms): 172 to 178 s each on 16 vCPUs (AMD EPYC).", "RPBE single point on a slab in our DFT code, with a search for lower electronic states, 2 runs (142 to 148 atoms): 131 to 133 s each on 16 vCPUs (AMD EPYC).", "rev-vdW-DF2 force constants of an adsorbate by finite differences in our DFT code (148 atoms): 1,485 s on 16 vCPUs (AMD EPYC)."]}